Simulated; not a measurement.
{"formula": "Ge8Se7S", "space_group": "P-1", "property": "phonon spectrum", "method": {"name": "harmonic phonons by finite displacements in r²SCAN+rVV10", "program": "The DFT code for the forces and phonopy 4.13 for the interpolation, with our own scripts for the force constants and sums", "known_error": "In our tests of r²SCAN on insulators without moments, the highest optical frequency at Γ, without any longitudinal shift, was typically 1.3% from the measured one (91 crystals) and the entropy at 298 K 1.2% (62), with nine in ten within about 6 and 4%, but one soft polar mode was 30% too low."}, "notes": ["The force constants are from frozen waves at 8 distinct wavevectors, on a superlattice that is at least 17 Å across.", "The LO–TO splitting is from Born charges and ε∞ found by perturbation theory with r²SCAN.", "The optical frequencies at Γ are without the shift of the longitudinal modes.", "The sums over the modes are given whether or not the crystal survives to each temperature, and leave out anharmonicity and thermal expansion.", "An instability between the calculated wavevectors could be missed, as could a weak one to a uniform strain.", "The Debye temperature is that of a Debye spectrum with the same mean frequency, and can lie far from the usual one, which rests on the sound waves.", "The dispersion's lines are in the reciprocal axes of the conventional cell, and run from Γ up to the wave that doubles the primitive cell. A point with * is interpolated, which is least sure for the lowest branches, and can make a real mode imaginary. At ζ = 0 the longitudinal modes have their shift for that direction. Only the lowest and the highest modes are listed, and … stands for the rest.", "Wavevectors q are in the reciprocal axes of the conventional cell."], "caution": "The crystal's structure or ground state is in some doubt; see the notes after the results.", "values": {"has_imaginary_modes": false, "highest_frequency_cm-1": 291, "optical_frequencies_at_gamma_cm-1": [35, 36, 50, 51, 52, 52, 54, 55, 55, 56, 59, 67, 67, 69, 69, 75, 76, 76, 78, 80, 81, 83, 84, 85, 85, 89, 89, 92, 100, 101, 102, 102, 103, 104, 104, 104, 105, 106, 106, 108, 109, 111, 111, 118, 119, 167, 168, 171, 173, 173, 175, 175, 176, 177, 178, 178, 179, 179, 180, 181, 181, 182, 184, 185, 187, 189, 189, 190, 193, 193, 194, 195, 200, 201, 203, 204, 205, 206, 208, 208, 208, 211, 211, 213, 215, 215, 229, 250, 251, 254, 256, 279, 286], "highest_longitudinal_frequency_at_gamma_cm-1": 291, "frequencies_at_zone_boundary_cm-1": {"q = (0, 0, 1/2)": [24, 25, 26, 26, 41, 42, 50, 50, 51, 53, 54, 54, 55, 56, 65, 65, 69, 69, 76, 76, 77, 77, 81, 82, 84, 85, 85, 85, 89, 91, 99, 100, 101, 101, 101, 102, 103, 103, 104, 105, 105, 105, 108, 108, 111, 111, 118, 118, 167, 167, 171, 172, 173, 175, 176, 176, 177, 178, 178, 179, 180, 180, 181, 182, 183, 184, 184, 187, 190, 191, 191, 192, 194, 195, 199, 200, 204, 204, 204, 205, 206, 207, 208, 208, 209, 213, 214, 215, 228, 228, 250, 251, 254, 258, 285, 287], "q = (1/2, 0, 0)": [32, 32, 38, 38, 42, 42, 50, 50, 59, 60, 61, 62, 62, 63, 63, 64, 67, 67, 68, 69, 76, 76, 78, 79, 81, 85, 86, 87, 89, 89, 90, 92, 92, 93, 94, 95, 102, 104, 105, 106, 111, 113, 114, 116, 118, 121, 122, 123, 171, 172, 173, 173, 175, 175, 176, 176, 176, 177, 177, 178, 178, 180, 181, 181, 183, 185, 187, 187, 188, 189, 190, 193, 193, 194, 195, 195, 199, 199, 201, 203, 203, 206, 207, 208, 214, 216, 219, 222, 226, 227, 252, 253, 255, 258, 284, 285], "q = (0, 1/2, 0)": [32, 32, 37, 38, 42, 42, 50, 51, 60, 60, 60, 61, 62, 63, 63, 65, 66, 67, 69, 69, 76, 77, 78, 80, 81, 85, 86, 87, 89, 89, 90, 92, 92, 93, 95, 95, 102, 103, 104, 106, 111, 113, 114, 116, 118, 119, 123, 123, 171, 172, 173, 174, 174, 175, 175, 176, 176, 176, 177, 177, 178, 180, 181, 183, 184, 185, 186, 187, 188, 190, 191, 191, 194, 194, 195, 197, 198, 199, 199, 202, 205, 207, 207, 209, 214, 215, 218, 224, 224, 228, 250, 256, 257, 258, 281, 286], "q = (1/2, 0, 1/2)": [34, 35, 38, 38, 43, 43, 48, 49, 57, 59, 59, 61, 63, 64, 64, 65, 68, 68, 69, 69, 75, 76, 78, 79, 84, 86, 87, 87, 88, 89, 89, 92, 92, 93, 94, 95, 102, 102, 105, 105, 111, 112, 115, 116, 119, 121, 122, 124, 172, 172, 173, 174, 174, 174, 175, 175, 176, 176, 177, 178, 178, 180, 182, 182, 185, 186, 186, 187, 189, 189, 190, 192, 194, 194, 194, 195, 199, 200, 200, 201, 203, 204, 208, 209, 213, 215, 219, 222, 226, 228, 253, 253, 255, 260, 281, 286], "q = (0, 1/2, 1/2)": [34, 35, 38, 39, 43, 43, 48, 48, 58, 59, 59, 61, 63, 63, 65, 65, 67, 67, 68, 70, 75, 76, 78, 79, 84, 85, 87, 87, 88, 89, 90, 91, 92, 93, 94, 95, 101, 103, 104, 105, 111, 112, 114, 116, 120, 121, 122, 124, 171, 173, 173, 173, 175, 175, 175, 176, 176, 177, 177, 177, 179, 180, 182, 183, 184, 185, 187, 187, 188, 190, 190, 192, 193, 194, 195, 195, 196, 198, 201, 202, 204, 207, 208, 210, 215, 215, 218, 222, 225, 228, 250, 254, 255, 260, 279, 289], "q = (1/2, 1/2, 1/2)": [43, 44, 48, 51, 52, 53, 53, 53, 54, 55, 57, 57, 64, 64, 65, 65, 68, 68, 68, 69, 71, 71, 74, 74, 81, 82, 84, 84, 85, 86, 88, 89, 95, 95, 97, 98, 99, 101, 105, 105, 114, 114, 119, 119, 120, 121, 123, 124, 172, 172, 172, 173, 173, 174, 176, 177, 178, 178, 179, 180, 181, 182, 183, 184, 185, 186, 186, 186, 187, 188, 189, 191, 192, 193, 193, 195, 198, 198, 198, 200, 201, 203, 208, 211, 212, 216, 218, 221, 226, 233, 254, 255, 259, 262, 280, 284], "q = (1/2, 1/2, 0)": [43, 44, 49, 50, 52, 52, 53, 53, 54, 55, 56, 57, 65, 65, 66, 66, 68, 68, 68, 69, 71, 71, 73, 73, 81, 83, 84, 84, 85, 87, 88, 88, 93, 94, 96, 99, 101, 102, 105, 107, 114, 116, 117, 119, 121, 122, 123, 123, 172, 172, 173, 173, 173, 175, 175, 176, 176, 178, 179, 179, 181, 182, 184, 184, 185, 186, 187, 187, 187, 188, 190, 190, 193, 194, 195, 195, 196, 198, 198, 199, 203, 203, 205, 207, 213, 216, 221, 222, 226, 232, 253, 255, 259, 262, 279, 286]}, "dispersion_cm-1": {"(ζ, 0, 0)": {"ζ = 0": [0, 0, 0, 35, 36, 50, 51, 52, 52, 54, 55, 55, 56, 59, 67, 67, 69, "…", 253, 255, 256, 286, 286], "ζ = 1/4*": [16, 21, 36, 40, 45, 48, 49, 50, 51, 53, 54, 54, 58, 59, 64, "…", 254, 255, 258, 285, 286], "ζ = 1/2": [32, 32, 38, 38, 42, 42, 50, 50, 59, 60, 61, 62, 62, 63, 63, "…", 253, 255, 259, 284, 285]}, "(0, ζ, 0)": {"ζ = 0": [0, 0, 0, 35, 36, 50, 51, 52, 52, 54, 55, 55, 56, 59, 67, 67, 69, "…", 252, 256, 258, 282, 286], "ζ = 1/4*": [16, 21, 35, 40, 45, 48, 49, 50, 51, 54, 54, 54, 57, 60, 64, "…", 253, 257, 258, 281, 286], "ζ = 1/2": [32, 32, 37, 39, 42, 42, 50, 51, 60, 60, 61, 61, 62, 63, 63, "…", 255, 257, 258, 281, 286]}, "(0, 0, ζ)": {"ζ = 0": [0, 0, 0, 35, 36, 50, 51, 52, 52, 54, 55, 55, 56, 59, 67, 67, 69, "…", 251, 256, 256, 286, 286], "ζ = 1/4*": [14, 14, 22, 33, 33, 50, 51, 52, 52, 53, 53, 55, 55, 57, 66, "…", 251, 255, 257, 285, 287], "ζ = 1/2": [24, 25, 26, 26, 41, 42, 50, 50, 51, 53, 54, 54, 55, 56, 65, "…", 251, 254, 258, 285, 287]}}, "density_of_states": {"bin_width_cm-1": 20, "percent_of_modes": [0, 3, 10, 12, 13, 10, 2, 0, 13, 18, 10, 3, 4, 1, 2]}, "mean_frequency_cm-1": 140, "mean_frequency_by_element_cm-1": {"Ge": 133, "Se": 137, "S": 223}, "debye_temperature_of_the_mean_frequency_K": 269, "widest_gap_cm-1": 37, "branch_groups": [{"branches": 48, "range_cm-1": [0, 129], "kinetic_energy_percent": {"Ge": 55, "Se": 42}}, {"branches": 42, "range_cm-1": [166, 233], "kinetic_energy_percent": {"Se": 51, "Ge": 48}}, {"branches": 4, "range_cm-1": [249, 262], "kinetic_energy_percent": {"S": 70, "Ge": 24}}, {"branches": 2, "range_cm-1": [279, 291], "kinetic_energy_percent": {"S": 73, "Ge": 23}}], "zero_point_energy_meV_per_atom": 26.1, "vibrational_free_energy_meV_per_atom": {"50 K": 25, "100 K": 20, "200 K": -4, "298 K": -39, "600 K": -190, "1000 K": -449}, "vibrational_entropy_J_per_K_mol_atoms": {"50 K": 5.7, "100 K": 15.2, "200 K": 29.4, "298 K": 38.7, "600 K": 55.7, "1000 K": 68.4}, "isochoric_heat_capacity_J_per_K_mol_atoms": {"50 K": 9.6, "100 K": 17.6, "200 K": 22.6, "298 K": 23.8, "600 K": 24.7, "1000 K": 24.8}, "isochoric_specific_heat_at_298_K_J_per_g_K": 0.327, "mean_on_site_force_constant_N_per_m": {"Ge": 92, "Se": 105, "S": 104}, "rms_displacement_along_one_axis_at_298_K_Å": {"Ge": 0.123, "Se": 0.115, "S": 0.118}, "rms_displacement_along_one_axis_at_0_K_Å": {"Ge": 0.049, "Se": 0.046, "S": 0.056}, "rms_displacement_by_axis_at_298_K_Å": {"Ge": {"a": 0.116, "b": 0.116, "c": 0.126}, "Se": {"a": 0.107, "b": 0.107, "c": 0.119}, "S": {"a": 0.11, "b": 0.11, "c": 0.121}}}, "structure": {"cell": {"a": 8.805, "b": 8.805, "c": 11.539, "alpha": 73.81, "beta": 73.65, "gamma": 62.17}, "sites": [["Ge", "2i", 0.088, 0.2162, 0.1227], ["Ge", "2i", 0.0898, 0.4721, 0.6256], ["Ge", "2i", 0.1533, 0.0244, 0.8768], ["Ge", "2i", 0.1587, 0.7781, 0.3762], ["Ge", "2i", 0.3332, 0.7267, 0.6297], ["Ge", "2i", 0.3495, 0.4641, 0.1214], ["Ge", "2i", 0.4004, 0.2845, 0.8785], ["Ge", "2i", 0.409, 0.0274, 0.3754], ["Se", "2i", 0.0305, 0.5211, 0.1459], ["Se", "2i", 0.1023, 0.0964, 0.3512], ["Se", "2i", 0.1471, 0.1537, 0.6481], ["Se", "2i", 0.2808, 0.7701, 0.1469], ["Se", "2i", 0.358, 0.3437, 0.3496], ["Se", "2i", 0.3936, 0.4076, 0.6505], ["Se", "2i", 0.4698, 0.9778, 0.8529], ["S", "2i", 0.2156, 0.7361, 0.8467]], "relaxed_in": "r²SCAN+rVV10", "starting_structure": "an ordered model of a disordered alloy, made by putting other elements into a structure from the Materials Project or the Crystallography Open Database and relaxing it with the learned potential PET-OMat"}, "ground_state": {"method": "r²SCAN+rVV10", "program": "dft", "energy_above_hull_meV_per_atom": 30, "magnetic_order": "none"}, "notes_on_the_results": {"notes": ["The zone's boundary is listed only where a wave doubles the cell. The softest mode there has 51% of its kinetic energy on Ge and 47% on Se.", "The remaining notes are on the crystal's structure and ground state.", "At its size, the gap in r²SCAN+rVV10 is typically 20 to 40% too narrow, by our tests, and can be under half the real one."]}, "run_times": {"this_property": ["r²SCAN+rVV10 single point, 433 runs: from 51 s (32 atoms, 4×4×4 k-mesh) to 6.9 min (64 atoms, 32 k-points) on 16 vCPUs, summing to 18 h.", "r²SCAN DFPT permittivity and Born charges with their ground state (32 atoms, 48 k-points, 100-point k-mesh for the density and further k-points of its own for the field's response): 9.8 min on 32 vCPUs (AMD EPYC).", "phonopy, phonon spectrum and thermal properties from given force constants (32 atoms): 32 s on 4 vCPUs (Intel Xeon).", "phonopy, phonon density of states from given force constants (32 atoms): 8 s on 4 vCPUs (Intel Xeon).", "phonopy, phonon dispersion from given force constants (32 atoms): 2 s on 4 vCPUs (Intel Xeon).", "Together these used 290 vCPU-hours."]}}